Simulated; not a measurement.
{"film": "amorphous In–Ga–Zn oxide (In:Ga:Zn = 2:2:1)", "defect": "one added H", "method": "Plane-wave PAW DFT in VASP 6.6.1, with the potentials In_d, Ga_d_GW, Zn, O and H, at 450 eV, in a periodic amorphous cell of about 72 metal atoms, made self-consistent at the one k-point (¼, ¼, ¼). Each run begins with a rough one in PBEsol, which in a charged cell gives a BRMIX warning, as it starts from neutral atoms. Every run is a single point at a structure that r²SCAN relaxed in our DFT code, in a cell that a learned potential had quenched. A defect's structure is a minimum from a search about one site. It needn't be the lowest there, nor its charge the stable one. The cell has one defect for about 100 O, and a uniform background cancels any charge. Its O are matched to the perfect film's by the least movement, which also names any vacant site, and a distance from the defect is from the nearest of that site and its H. The O K edge is the absorption of X-rays by one O's 1s electron, in the dipole approximation, as the mean of three polarisations. The cell is made self-consistent, without spin, with a whole 1s electron or half of one taken from that O and from the cell, in the meta-GGA r²SCAN or LAK. With that density held, the empty levels are found at four special k-points. A line's energy is its level, plus the cost in total energy of the whole hole in the same functional, plus one constant for each method, which puts crystalline ZnO's highest peak at 537.6 eV, the median of seven published spectra, which span 1.1 eV. Lines are Gaussians, 1 eV wide at half height, and there are no vibrations or excitations of a second electron. Everything is for 528 to 548 eV. The edge is where the cross-section first reaches 0.25 Mb, the mean energy is weighted by it, and a peak is a maximum that stands out by 3% of the highest. An initial-state shift is the depth of r²SCAN's 1s level with no hole, less the mean in the perfect cell. For that, the levels of the half of the atoms that lie furthest from the defect are aligned with the perfect cell's. The O is the hydroxyl's, or at a vacancy the one within 4 Å whose level the vacancy changes most, up or down. It's compared with the O at the same site of the perfect film. A film's spectrum would be the mean over all its O. The initial-state shifts aren't corrected for the charged defect's periodic images or background. In, Ga and Zn count as bonded to O within 2.65, 2.35 and 2.5 Å, and to H within 2.45, 2.2 and 2.25, and H to O within 1.3.", "film's_making": "The film is modelled by 8 cubic, periodic and stoichiometric cells of 168 atoms, with no surface and no hydrogen of their own. A learned potential cooled each from a melt, at 10 K/ps from 1,900 to 700 K, at no pressure. r²SCAN relaxed the cells to zero pressure, though a cube keeps a shear stress of about 1 GPa, and aged them: it put a vacancy (neutral, and +2) or a proton at each O, or a hydride beside each metal atom, relaxed, undid that and relaxed again, and kept any form that was over 0.04 eV lower with no O–O or metal–metal bond. A wider search can still find lower ones. A sputtered or ALD film isn't made so, and its structure may differ.", "known_errors": "At three sites in r²SCAN with a whole hole, a 3×3×3 mesh in place of the four k-points changed the cross-section by 1% on average, and moved the edge and peaks by at most 0.1 eV, though a faint peak can come or go. No larger cell was tried, and no second code has repeated a spectrum.", "lab_check": "Six measured peaks of crystalline β-Ga₂O₃, In₂O₃ and Mg(OH)₂ were compared with our nearest ones. On the scale that we had fixed beforehand, from the highest peaks of ZnO and MgO, r²SCAN's with a whole hole were 1.0 eV off on average, or 30% of the peaks' spacing, which misses our bar of 15%. That matched different peaks of MgO, so after seeing the spectra we set the scale here on ZnO alone. On it the miss is 0.5 eV (15%) with a whole hole in either functional, which is no fresh test. Half a hole does as well on the oxides, but gives no separate first peak in the hydroxide. The heights weren't checked, and we found no measured spectrum of a film like these or of a defect.", "series": "O K edges: added H atoms in amorphous In–Ga–Zn oxide (In:Ga:Zn = 2:2:1)", "cell": {"name": "cell 2, site 108", "atoms_with_no_defect": "In28 Ga28 Zn14 O98", "side_Å": 12.9, "film's_density_g/cm³": 5.88}, "charge": "+1", "hydrogen_is": "a hydroxyl", "atoms_within_4_Å_of_the_defect_or_described_below,_by_their_numbers_in_this_cell,_xyz_in_Å": "H 168: 0.00 0.00 0.00; O 141: 0.54 -0.61 -0.57; O 80: -0.23 1.36 1.06; Ga 47: 2.24 0.29 -0.51; Zn 58: -0.29 -2.43 -0.52; O 85: -2.43 -0.69 0.69; Zn 57: 0.36 2.91 0.06; In 22: -2.27 1.30 1.38; O 108: 2.56 0.45 1.59; In 9: 0.94 1.08 2.76; O 106: 2.22 2.21 -0.29; O 94: -2.70 1.52 -0.88; O 71: -0.81 -2.80 1.42; Ga 52: 0.79 -0.08 -3.15; O 146: 2.24 0.65 -2.38; Ga 40: -1.72 2.11 -2.31; Ga 49: 0.60 -2.40 2.60; O 90: -0.68 1.07 -3.39; O 140: 0.47 -0.83 3.49; O 165: 2.08 -2.55 1.55; O 156: -0.60 3.37 -1.55; O 154: 0.27 -1.84 -3.45; O 133: 3.88 -0.65 -0.30", "O": "atom 141", "is": "a hydroxyl's O", "neighbours_(and_how_many_O_each_metal_has)": "Ga at 1.92 Å (5 O), Zn at 2.00 Å (4 O); H at 0.995 Å", "from_the_defect_Å": 1.0, "in_the_perfect_film": "Ga at 1.84 Å (4 O), Zn at 1.94 Å (4 O), Ga at 1.97 Å (5 O)", "moved_from_there_Å": 0.54, "initial-state_shift_in_r²SCAN_eV": 0.81, "of_which_the_change_from_the_perfect_film_eV": 1.12, "absorption_in_the_perfect_film": {"cross-section_in_Mb_at_every_0.5_eV_from_528_eV": {"r²SCAN, whole hole": "0.00 0.00 0.00 0.00 0.00 0.01 0.04 0.10 0.21 0.37 0.57 0.82 1.11 1.14 0.96 0.81 0.79 0.92 0.94 0.76 0.59 0.57 0.67 0.70 0.60 0.51 0.47 0.43 0.39 0.38 0.37 0.37 0.37 0.34 0.31 0.28 0.25 0.27 0.31 0.35 0.37", "r²SCAN, half a hole": "0.00 0.00 0.00 0.00 0.01 0.02 0.05 0.10 0.17 0.29 0.45 0.68 0.93 1.08 1.06 0.91 0.94 1.09 1.10 0.91 0.76 0.78 0.88 0.86 0.78 0.74 0.67 0.57 0.52 0.49 0.48 0.48 0.45 0.41 0.35 0.30 0.30 0.33 0.36 0.37 0.38", "LAK, whole hole": "0.00 0.00 0.00 0.00 0.00 0.01 0.05 0.12 0.23 0.39 0.62 0.86 1.11 1.11 0.93 0.79 0.78 0.89 0.87 0.71 0.56 0.54 0.64 0.67 0.59 0.50 0.45 0.40 0.38 0.38 0.36 0.35 0.36 0.34 0.31 0.28 0.25 0.27 0.32 0.35 0.36"}, "peaks_in_eV_(and_Mb)": {"r²SCAN, whole hole": "534.3 (1.17), 536.8 (0.96), 539.3 (0.70)", "r²SCAN, half a hole": "534.7 (1.10), 536.7 (1.12), 539.2 (0.90)", "LAK, whole hole": "534.2 (1.15), 536.7 (0.90), 539.3 (0.68)"}, "edge_eV": {"r²SCAN, whole hole": 532.13, "r²SCAN, half a hole": 532.35, "LAK, whole hole": 532.07}, "mean_energy_eV": {"r²SCAN, whole hole": 538.4, "r²SCAN, half a hole": 538.77, "LAK, whole hole": 538.34}}, "absorption_with_the_defect": {"cross-section_in_Mb_at_every_0.5_eV_from_528_eV": {"r²SCAN, whole hole": "0.00 0.00 0.00 0.00 0.00 0.00 0.00 0.00 0.00 0.02 0.05 0.11 0.23 0.46 0.83 1.16 1.12 1.00 1.02 1.10 1.20 1.33 1.42 1.30 0.93 0.68 0.54 0.45 0.35 0.33 0.35 0.36 0.32 0.29 0.29 0.30 0.31 0.32 0.31 0.29 0.31", "r²SCAN, half a hole": "0.00 0.00 0.00 0.00 0.00 0.00 0.00 0.00 0.01 0.03 0.06 0.11 0.18 0.32 0.57 0.84 0.95 0.99 0.96 1.00 1.05 0.99 0.93 1.11 1.38 1.47 1.27 0.94 0.69 0.58 0.57 0.51 0.44 0.38 0.35 0.37 0.39 0.37 0.35 0.37 0.37", "LAK, whole hole": "0.00 0.00 0.00 0.00 0.00 0.00 0.00 0.00 0.00 0.01 0.04 0.10 0.21 0.45 0.83 1.17 1.18 1.03 1.03 1.09 1.18 1.27 1.33 1.22 0.90 0.67 0.54 0.45 0.36 0.31 0.33 0.36 0.33 0.29 0.29 0.30 0.31 0.32 0.31 0.29 0.30"}, "peaks_in_eV_(and_Mb)": {"r²SCAN, whole hole": "535.7 (1.19), 539.0 (1.42)", "r²SCAN, half a hole": "537.9 (1.05), 540.4 (1.48)", "LAK, whole hole": "535.7 (1.23), 539.0 (1.33), 543.5 (0.36)"}, "edge_eV": {"r²SCAN, whole hole": 534.06, "r²SCAN, half a hole": 534.28, "LAK, whole hole": 534.1}, "mean_energy_eV": {"r²SCAN, whole hole": 539.26, "r²SCAN, half a hole": 539.99, "LAK, whole hole": 539.24}}, "change_from_the_perfect_film_eV": {"edge": {"r²SCAN, whole hole": 1.93, "r²SCAN, half a hole": 1.93, "LAK, whole hole": 2.04}, "mean energy": {"r²SCAN, whole hole": 0.86, "r²SCAN, half a hole": 1.22, "LAK, whole hole": 0.9}}, "run_times": ["r²SCAN ground state, with core levels and field gradients, in VASP, 2 runs (168 to 169 atoms): 610 to 807 s each on 16 vCPUs (AMD EPYC, Intel Xeon).", "r²SCAN single point with a core hole, and its absorption at that density, in VASP, 2 runs (168 to 169 atoms): 2,054 to 2,982 s each on 16 vCPUs (AMD EPYC).", "r²SCAN single point with half a core hole, and its absorption at that density, in VASP, 2 runs (168 to 169 atoms): 2,120 to 2,450 s each on 16 vCPUs (AMD EPYC, Intel Xeon).", "LAK single point with a core hole, and its absorption at that density, in VASP, 2 runs (168 to 169 atoms): 1,530 to 2,322 s each on 16 vCPUs (AMD EPYC, Intel Xeon).", "LAK ground state, with core levels and field gradients, in VASP, 2 runs (168 to 169 atoms): 528 to 713 s each on 16 vCPUs (Intel Xeon)."]}